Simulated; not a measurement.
{"title": "On β-ZrF₄(-111), one Zr atom takes 4 HCOO in exchange for the surface's halide", "sort": "ligand exchange", "process": "A model of a step in thermal atomic layer etching. Materials and reagents are varied systematically, so this pair needn't be a known or workable etch.", "surface": "β-ZrF₄(-111). The reacting atom is one of the top Zr atoms, chosen for its low coordination. It starts with 6 F as neighbours, of which 1 F is terminal.", "notation": "Each energy is that of its equation's right side less the left, so it's negative where energy is released. What isn't in square brackets is a gas.", "series": [{"series": "On fluorides and fluorinated surfaces, a metal atom takes 4 HCOO in exchange for the surface's halide", "what_changes": "the surface", "here": "β-ZrF₄(-111)"}, {"series": "On surfaces of ZrF₄, a metal atom takes 4 HCOO in exchange for the surface's halide", "what_changes": "the face or the site", "here": "β-ZrF₄(-111)"}, {"series": "On β-ZrF₄(-111), one Zr atom takes 4 of an anionic ligand in exchange for the surface's halide", "what_changes": "the ligand", "here": "HCOO"}, {"series": "On β-ZrF₄(-111), one Zr atom takes one HCOO after another", "what_changes": "their number", "here": 4}, {"series": "On fluorides and fluorinated surfaces, a metal atom takes as many HCOO as its valence", "what_changes": "the surface", "here": "β-ZrF₄(-111)"}], "method": {"slab": "The slab was cut from the crystal, at r²SCAN+rVV10's lattice, as a stoichiometric and nonpolar one whose ending the learned potential PET-MAD chose. Both its sides were relaxed in r²SCAN+rVV10 before its lowest atoms were held. For this record DFT relaxed all but the 40 held atoms of the slab's 135 (Zr₂₇F₁₀₈), in a periodic cell of 12.59 by 15.35 Å at 112° (1.80 nm²) that is 30 Å high.", "dft": "Plane-wave PAW DFT in our DFT code, with a cutoff of 570 eV (around which the plane waves fade out), the Γ point alone, Gaussian smearing of 0.02 eV and a dipole correction. Each gas is one molecule in a box, at the same cutoff. Structures were converged on r²SCAN+rVV10's own forces, to 0.03 eV/Å unless a doubt says otherwise, by our optimiser, in which a learned potential only chooses the next point. Each energy is then a single point with a search for lower electronic states, magnetic ones included. The values in HSE06-D3(BJ), rev-vdW-DF2, RPBE and ωB97M-V are such single points on r²SCAN+rVV10's structures, and not those methods' own minima or saddles. RPBE has no dispersion term, so can put a state that dispersion binds, as it does a large adsorbed molecule, far too high.", "search": "Each changed surface was searched with the potential PET-MAD-S 1.6, learned from r²SCAN without spin, with D3(BJ) added, in 432 to 528 relaxations from random starts, short hot dynamics, ligands placed anew and hops of anions. Only forms in which every ligand is whole and bonded to the reacting atom, and no other metal atom has moved by over 1.6 Å, were counted. Those counts include a deeper search, from new starts and with more moves of anions, for the surface with 3 HCOO on its Zr atom and 3 F fewer, the surface with 4 HCOO on its Zr atom and 4 F fewer and the surface without its Zr atom and 4 F. The vacancy was also searched without the limit on moves, which gained 0.1 eV at most. More starts were then made from these states' forms and their relatives' (with other ligands, or more or fewer, on this slab or a like one), and most were first relaxed and ranked with a second learned potential. Such a start led DFT to the given form of [the surface with 3 HCOO on its Zr atom and 3 F fewer]. This record's counts and times leave out that ranking, and the starts that weren't kept. Molecules' shapes and spins were searched with the learned potential OrbMol-v2. DFT relaxed the lowest one or few of each, and its own lowest is given. A lower form may exist.", "crystal": "The bulk crystal is ZrF₄ in the space group C2/c, relaxed in r²SCAN+rVV10, with a 3×3×4 mesh of k-points."}, "known_errors": ["This sort missed our check against the temperatures at which chlorosilanes and TiCl₄ begin to etch fluoride powders, which tests only an order. Over 17 cases, the energy of an atom's whole removal from one flat face in r²SCAN+rVV10 put 28 of 38 like pairs (74%) in the measured order, where the mark was 75% and chance gives 50%. Those cases rest on seven slabs, and no other ligand or sort of surface was tested.", "A search with twice the effort and another seed led DFT to a form of one of the changed surfaces over 0.1 eV lower in 11 of 46 repeated cases (by up to 1.33 eV). Those repeats were made without any deeper search. On halides, slabs with 1.5 to 2.1 times the atoms changed 12 cases' energies by 0.076 eV on average (2.1% of their mean size), and by at most 0.22. VASP, on the same structures and where it found the same total moments, changed 26 cases' energies by 0.035 eV on average (1.3% of their mean size), and by at most 0.18. A finer k-mesh changed 24 cases' energies by 0.007 eV on average (0.2% of their mean size), and by at most 0.08.", "With two or more ligands on the atom, one search alone can miss a far lower form. ", "Molecules and crystals passed our check of the changes between like cases, against measured or tabulated enthalpies, which include the vibrations that these energies lack. r²SCAN+rVV10's mean errors, with their shares of the enthalpies' mean size, were 0.17 eV (5%) for 19 sublimations of halides, 0.10 eV (9%) for 13 gaseous dimers and adducts, 0.31 eV (33%) for 9 gas reactions that each exchange two to four F for Cl (half of it from InF₃ alone) and 0.33 eV (35%) for 4 reactions that form gaseous acetylacetonates. In the first two groups its values mostly lie above the enthalpies. On r²SCAN+rVV10's structures the four shares were 4, 8, 50 and 52% in HSE06-D3(BJ); 11, 10, 39 and 46% in rev-vdW-DF2; 43, 42, 41 and 53% in RPBE; 4, 5, 35 and 24% in ωB97M-V.", "Energies are electronic ones, extrapolated to no smearing, with no zero-point, thermal or entropy terms and no spin–orbit coupling. They hold for this slab and coverage, and the slab's size wasn't varied for this case.", "These are differences between minima. No barrier was calculated, nor any decomposition of the ligands, and each gas is the one written molecule, though some would condense or form larger ones."], "values": [{"quantity": "energy to take up the last ligand from its acid", "definition": "[the surface with 3 HCOO on its Zr atom and 3 F fewer] + HCOOH → [the surface with 4 HCOO on its Zr atom and 4 F fewer] + HF", "eV": {"r²SCAN+rVV10": 0.24, "HSE06-D3(BJ)": 0.06, "ωB97M-V": 0.25}}, {"quantity": "energy for the atom to leave with its ligands", "definition": "[the surface with 4 HCOO on its Zr atom and 4 F fewer] → [the surface without its Zr atom and 4 F] + Zr(HCOO)₄", "eV": {"r²SCAN+rVV10": 3.3, "HSE06-D3(BJ)": 3.15, "rev-vdW-DF2": 2.59, "RPBE": 0.33, "ωB97M-V": 3.32}, "agreement": "The 4 methods with dispersion agree on the sign, and span 0.73 eV, or 22% of r²SCAN+rVV10's value. RPBE, without dispersion, has the same sign as r²SCAN+rVV10."}, {"quantity": "energy for the atom to leave as its plain halide", "definition": "[the starting surface] → [the surface without its Zr atom and 4 F] + ZrF₄", "eV": {"r²SCAN+rVV10": 2.75, "HSE06-D3(BJ)": 2.41, "rev-vdW-DF2": 2.02, "RPBE": 0.52, "ωB97M-V": 2.74}, "agreement": "The 4 methods with dispersion agree on the sign, and span 0.73 eV, or 27% of r²SCAN+rVV10's value. RPBE, without dispersion, has the same sign as r²SCAN+rVV10."}, {"quantity": "energy of the whole removal from this site", "definition": "[the starting surface] + 4 HCOOH → [the surface without its Zr atom and 4 F] + Zr(HCOO)₄ + 4 HF", "eV": {"r²SCAN+rVV10": 3.48, "HSE06-D3(BJ)": 3.31, "rev-vdW-DF2": 3.06, "RPBE": 2.37, "ωB97M-V": 3.43}, "agreement": "The 4 methods with dispersion agree on the sign, and span 0.42 eV, or 12% of r²SCAN+rVV10's value. RPBE, without dispersion, has the same sign as r²SCAN+rVV10."}, {"quantity": "energy of the whole removal from the bulk crystal", "definition": "[one Zr atom's share of the bulk crystal] + 4 HCOOH → Zr(HCOO)₄ + 4 HF", "eV": {"r²SCAN+rVV10": 3.32, "HSE06-D3(BJ)": 3.17, "rev-vdW-DF2": 2.93, "RPBE": 2.22, "ωB97M-V": 3.31}, "agreement": "The 4 methods with dispersion agree on the sign, and span 0.39 eV, or 12% of r²SCAN+rVV10's value. RPBE, without dispersion, has the same sign as r²SCAN+rVV10."}], "notes": ["In the search for the surface with 4 HCOO on its Zr atom and 4 F fewer, the learned potential met a form 0.25 eV below its own lowest, in which a ligand was no longer bonded to the reacting atom, and which DFT didn't calculate. That form was passed over, so the state may be metastable."], "states": {"about": "All of these are r²SCAN+rVV10's, unless a key names another method. An atom's number is its place in the cell, and a bonded neighbour is any atom within about 1.3 times the sum of the covalent radii. A slab's gap and edges are those of the whole thin slab at its k-points, surface states and underside included, so they aren't the material's own. Where a molecule has no bound empty level, its LUMO is a state of its box. The dipole is the whole cell's, and is positive where its positive end is on top. Numbers differ from state to state. Positions are those of the reacting atom, its ligands and their bonded neighbours, or of the atoms around a vacancy, with the vacuum along +z.", "each": [{"state": "the starting surface", "formula": "Zr₂₇F₁₀₈", "bonded_neighbours_Å": {"Zr17": "F112 1.88, F49 1.99, F70 2.06, F61 2.09, F73 2.10, F77 2.11"}, "bonds_that_tie_it_to_the_surface_Å": {"Zr17": [1.99, 2.06, 2.09, 2.1, 2.11]}, "bader_charges_e": {"Zr17": 2.89}, "gap_eV": {"r²SCAN+rVV10": 5.53, "HSE06-D3(BJ)": 7.02}, "band_edges_from_the_vacuum_eV": {"r²SCAN+rVV10": {"highest_filled": -10.1, "lowest_empty": -4.57}, "HSE06-D3(BJ)": {"highest_filled": -11.23, "lowest_empty": -4.21}}, "dipole_e_Å": 0.5, "positions_Å": "Zr17 1.14 2.70 14.74; F49 -0.49 1.56 14.67; F61 -0.09 4.36 14.44; F70 2.49 1.14 14.52; F73 2.74 4.02 14.41; F77 0.91 2.79 12.64; F112 1.22 2.90 16.60"}, {"state": "the surface with 3 HCOO on its Zr atom and 3 F fewer", "formula": "Zr₂₇C₃H₃O₆F₁₀₅", "other_starts_relaxed_by_dft_lie_higher_by_eV": [0.05, 0.1, 0.12, 0.12, 0.2, 0.22], "bonded_neighbours_Å": {"Zr17": "F69 2.05, F72 2.06, F76 2.09, F60 2.12, O139 2.16, O135 2.18, O141 2.21, O137 2.68, C138 2.79"}, "bonds_that_tie_it_to_the_surface_Å": {"Zr17": [2.05, 2.06, 2.09, 2.12]}, "ligands'_bonds_to_metal_atoms_Å": ["HCOO: O133–Zr14 2.17, O135–Zr17 2.18", "HCOO: O137–Zr5 2.29, O137–Zr17 2.68, O139–Zr17 2.16", "HCOO: O141–Zr17 2.21, O143–Zr10 2.09"], "rise_from_its_starting_place_Å": 0.12, "bader_charges_e": {"Zr17": 2.87, "O133": -1.24, "O135": -1.26, "O137": -1.26, "O139": -1.23, "O141": -1.24, "O143": -1.25, "sum over the ligands": -1.97}, "gap_eV": {"r²SCAN+rVV10": 4.52, "HSE06-D3(BJ)": 5.81}, "dipole_e_Å": 1.47}, {"state": "the surface with 4 HCOO on its Zr atom and 4 F fewer", "formula": "Zr₂₇C₄H₄O₈F₁₀₄", "other_starts_relaxed_by_dft_lie_higher_by_eV": [0.39, 0.4, 0.55], "bonded_neighbours_Å": {"Zr17": "F76 1.94, F69 2.13, F72 2.15, O134 2.12, O138 2.14, O140 2.18, O144 2.20"}, "bonds_that_tie_it_to_the_surface_Å": {"Zr17": [2.13, 2.15]}, "ligands'_bonds_to_metal_atoms_Å": ["HCOO: O132–Zr14 2.21, O134–Zr17 2.12", "HCOO: O136–Zr5 2.16, O138–Zr17 2.14", "HCOO: O140–Zr17 2.18, O142–Zr10 2.11", "HCOO: O144–Zr17 2.20, O146–Zr11 2.12"], "rise_from_its_starting_place_Å": 0.8, "bader_charges_e": {"Zr17": 2.83, "O132": -1.24, "O134": -1.27, "O136": -1.25, "O138": -1.25, "O140": -1.26, "O142": -1.25, "O144": -1.24, "O146": -1.26, "sum over the ligands": -2.63}, "gap_eV": {"r²SCAN+rVV10": 4.6, "HSE06-D3(BJ)": 5.91}, "band_edges_from_the_vacuum_eV": {"r²SCAN+rVV10": {"highest_filled": -8.15, "lowest_empty": -3.55}, "HSE06-D3(BJ)": {"highest_filled": -9.06, "lowest_empty": -3.15}}, "dipole_e_Å": 1.53, "positions_Å": "Zr5 -2.76 0.62 13.93; Zr10 4.13 5.79 13.99; Zr11 -1.72 5.24 13.37; Zr14 4.14 0.09 13.71; Zr17 1.75 2.83 15.54; F69 2.55 1.27 14.33; F72 3.29 3.99 14.55; F76 0.86 3.14 13.84; O132 4.27 0.18 15.90; C133 3.99 0.98 16.81; O134 3.34 2.07 16.72; H135 4.34 0.73 17.82; O136 -0.97 1.16 15.01; C137 -0.30 0.63 15.92; O138 0.79 1.10 16.33; H139 -0.67 -0.28 16.42; O140 2.19 4.53 16.84; C141 2.89 5.56 16.92; O142 3.50 6.14 15.97; H143 2.97 6.04 17.90; O144 -0.10 3.53 16.49; C145 -0.79 4.50 16.11; O146 -0.50 5.22 15.10; H147 -1.69 4.75 16.69"}, {"state": "HCOOH", "formula": "CH₂O₂", "bonded_neighbours_Å": {"H1": "O2 0.97"}, "bader_charges_e": {"H1": 0.59, "O4": -1.21}}, {"state": "HF", "formula": "HF", "bonded_neighbours_Å": {"H1": "F2 0.92"}, "bader_charges_e": {"H1": 0.72, "F2": -0.72}}, {"state": "the surface without its Zr atom and 4 F", "formula": "Zr₂₆F₁₀₄", "other_starts_relaxed_by_dft_lie_higher_by_eV": [0.15, 0.15, 0.18, 0.33], "bonded_neighbours_Å": {"F58": "Zr11 1.89", "F73": "Zr9 2.07, Zr12 2.27", "F67": "Zr14 1.88", "F107": "Zr10 1.88", "Zr11": "F58 1.89, F71 2.02, F105 2.02, F70 2.05, F44 2.08, F59 2.09", "Zr10": "F107 1.88, F55 2.07, F75 2.08, F56 2.09, F57 2.11, F52 2.13, F110 2.28", "Zr5": "F113 1.87, F95 1.99, F102 2.05, F40 2.07, F38 2.07, F94 2.14", "Zr12": "8 F at 2.07 to 2.27"}, "gap_eV": {"r²SCAN+rVV10": 5.57, "HSE06-D3(BJ)": 7.06}, "dipole_e_Å": 0.59, "positions_Å": "Zr5 -2.68 0.66 13.76; Zr10 4.08 5.87 13.94; Zr11 -1.80 5.21 13.11; Zr12 3.36 3.15 10.77; F58 -1.34 3.99 14.48; F67 3.82 1.12 14.95; F73 1.38 3.25 11.87; F107 3.25 5.22 15.50"}, {"state": "Zr(HCOO)₄", "formula": "ZrC₄H₄O₈", "bonded_neighbours_Å": {"Zr1": "8 O at 2.21 to 2.22, C7 2.56, C11 2.56, C15 2.56, C3 2.56"}, "bader_charges_e": {"Zr1": 2.71, "O2": -1.24, "O4": -1.22, "O6": -1.24, "O8": -1.22, "O10": -1.24, "O12": -1.22, "O14": -1.22, "O16": -1.24}, "homo_lumo_gap_eV": {"r²SCAN+rVV10": 4.75, "HSE06-D3(BJ)": 6.11}, "positions_Å": "Zr1 9.51 9.27 9.79; O2 10.41 10.10 11.64; C3 11.04 10.97 10.95; O4 10.91 10.99 9.70; H5 11.69 11.69 11.45; O6 8.33 8.04 8.38; C7 8.77 8.72 7.40; O8 9.58 9.67 7.61; H9 8.45 8.48 6.38; O10 11.33 8.09 9.38; C11 10.94 7.19 10.19; O12 9.85 7.33 10.80; H13 11.56 6.30 10.36; O14 7.69 9.11 11.05; C15 7.28 10.22 10.62; O16 7.96 10.86 9.77; H17 6.32 10.62 10.97"}, {"state": "ZrF₄", "formula": "ZrF₄", "bonded_neighbours_Å": {"Zr1": "F5 1.90, F3 1.90, F2 1.90, F4 1.90"}, "bader_charges_e": {"Zr1": 2.75, "F5": -0.69}}]}, "run_times": ["r²SCAN+rVV10 relaxation in our DFT code, with the learned potential PET-MAD choosing the steps, 22 runs (130 to 147 atoms): 48 to 271 s each on 16 vCPUs (AMD EPYC, AMD EPYC 9755, Intel Xeon).", "r²SCAN+rVV10 single point in our DFT code, with a search for lower electronic states, 22 runs (130 to 147 atoms): 89 to 677 s each on 16 vCPUs (AMD EPYC, AMD EPYC 9755, Intel Xeon, Intel Xeon 6975P-C).", "search for low forms with the learned potential PET-MAD and D3(BJ), 11 runs (130 to 147 atoms): 2,053 to 5,730 s each on 16 vCPUs (AMD EPYC, Intel Xeon).", "search for low forms with the learned potential PET-MAD and D3(BJ) (135 atoms): 2,997 s on 32 vCPUs (AMD EPYC).", "rev-vdW-DF2 single point in our DFT code, with a search for lower electronic states, 5 runs (130 to 147 atoms): 48 to 169 s each on 16 vCPUs (AMD EPYC, AMD EPYC 9755, Intel Xeon).", "RPBE single point in our DFT code, with a search for lower electronic states, 5 runs (130 to 147 atoms): 39 to 240 s each on 16 vCPUs (AMD EPYC, AMD EPYC 9755, Intel Xeon).", "HSE06-D3(BJ) single point in our DFT code, with a search for lower electronic states, 3 runs (130 to 135 atoms): 20 to 23 s each on one H200.", "ωB97M-V single point in our DFT code, with a search for lower electronic states, 3 runs (135 to 147 atoms): 58 to 66 s each on one H100.", "HSE06-D3(BJ) single point in our DFT code, with a search for lower electronic states, 2 runs (144 to 147 atoms): 22 s each on one H100.", "search for a molecule's low forms with the learned potential OrbMol-v2, 4 runs (2 to 17 atoms): 11 to 78 s each on 8 vCPUs (AMD EPYC, Intel Xeon).", "r²SCAN+rVV10 relaxation of a molecule in our DFT code, with the learned potential OrbMol-v2 choosing the steps, 4 runs (2 to 17 atoms): 12 to 28 s each on 16 vCPUs (AMD EPYC).", "r²SCAN+rVV10 single point of a molecule in our DFT code, with a search for lower electronic states, 3 runs (2 to 5 atoms): 32 to 44 s each on 8 vCPUs (AMD EPYC).", "rev-vdW-DF2 single point of a molecule in our DFT code, with a search for lower electronic states, 3 runs (2 to 5 atoms): 18 to 21 s each on 8 vCPUs (AMD EPYC).", "RPBE single point of a molecule in our DFT code, with a search for lower electronic states, 3 runs (2 to 5 atoms): 9 to 13 s each on 8 vCPUs (AMD EPYC).", "HSE06-D3(BJ) single point of a molecule in our DFT code, with a search for lower electronic states, 2 runs (2 to 5 atoms): 19 to 28 s each on 8 vCPUs (AMD EPYC).", "ωB97M-V single point of a molecule in our DFT code, with a search for lower electronic states, 2 runs (2 to 5 atoms): 66 to 72 s each on 8 vCPUs (AMD EPYC).", "ωB97M-V single point in our DFT code, with a search for lower electronic states, 2 runs (130 atoms): 57 to 63 s each on one H200.", "r²SCAN+rVV10 single point of a molecule in our DFT code, with a search for lower electronic states (17 atoms): 41 s on 16 vCPUs (AMD EPYC).", "rev-vdW-DF2 single point of a molecule in our DFT code, with a search for lower electronic states (17 atoms): 23 s on 16 vCPUs (AMD EPYC).", "RPBE single point of a molecule in our DFT code, with a search for lower electronic states (17 atoms): 14 s on 16 vCPUs (AMD EPYC).", "HSE06-D3(BJ) single point of a molecule in our DFT code, with a search for lower electronic states, 2 runs (5 to 17 atoms): 12 to 13 s each on one H200.", "ωB97M-V single point of a molecule in our DFT code, with a search for lower electronic states (17 atoms): 59 s on one H100.", "ωB97M-V single point of a molecule in our DFT code, with a search for lower electronic states (5 atoms): 14 s on one H200.", "r²SCAN+rVV10 single point of the bulk crystal in our DFT code, with a search for lower electronic states (30 atoms): 18 s on 16 vCPUs (AMD EPYC).", "rev-vdW-DF2 single point of the bulk crystal in our DFT code, with a search for lower electronic states (30 atoms): 11 s on 16 vCPUs (AMD EPYC).", "RPBE single point of the bulk crystal in our DFT code, with a search for lower electronic states (30 atoms): 10 s on 16 vCPUs (AMD EPYC).", "HSE06-D3(BJ) single point of the bulk crystal in our DFT code, with a search for lower electronic states (30 atoms): 23 s on one H200.", "ωB97M-V single point of the bulk crystal in our DFT code, with a search for lower electronic states (30 atoms): 36 s on one H200."]}